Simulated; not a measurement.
{"material": "A free film of tetragonal (P4₂/nmc) ZrO2 with (101) faces, 8 layers of cations thick, with its lattice free, bare", "series": ["A free film of tetragonal (P4₂/nmc) ZrO2 with (101) faces, 8 layers of cations thick, bare. What changes is the strain.", "A free film of tetragonal (P4₂/nmc) ZrO2 with (101) faces, with its lattice free, bare. What changes is the thickness.", "A free film of a compound in the phase tetragonal (P4₂/nmc) with (101) faces, 8 layers of cations thick, with its lattice free, bare. What changes is the compound.", "A free film of ZrO2 with faces that come from the fluorite cube's {111}, 8 layers of cations thick, with its lattice free, bare. What changes is the phase and its face."], "method": "Plane-wave PAW DFT in VASP 6.6.1, with static nuclei and a 600 eV cutoff, on a neutral periodic film of Zr32O64 with 14 Å of vacuum and a dipole correction. It was cut from the crystal's r²SCAN+rVV10 structure (indexed on a cell of 3.595, 3.595 and 5.204 Å at 90.0°, 90.0° and 90.0°), with a face of 7.189 × 7.275 Å at 60.4°. Energies are on a 1×2 k-mesh that is shifted off Γ. Levels are on a 2×2 one with Γ, which can miss a band's edge, and so are HSE06's energies, as differences from r²SCAN+rVV10's. One-shot HSE06 is HSE06's energy and levels on r²SCAN+rVV10's orbitals, without self-consistency. There is no vibrational energy, substrate or electrode. It began as the film that was found at that lattice with the help of the learned potential PET-MAD, whose search is in its own record, and r²SCAN+rVV10 then relaxed its atoms and its face's cell, with steps from PET-MAD. Areas are those before that, and its bonds are compared with the crystal's with that strain undone. Every atom was free, with no symmetry. The other functionals' values are single points on that structure and on its crystal's. By our own marks, a film keeps its phase if at most a twentieth of its middle layers' bonds break, as few are new, and as vectors they lie within 0.3 Å of the crystal's on average, and keep 40% of the differences between their lengths. A bond that moves by over 1.2 Å counts as broken.", "known_errors": ["r²SCAN+rVV10's bare surface energies, as means over Wulff shapes, against 17 measured on oxides, nearly all by calorimetry on powders: 28% off on average (our mark is 25%), and 7 are too large in size; the changes between them are 79% off (mark 50%), and 37 of 49 go the right way. This missed our marks. The measurements disagree too: monoclinic ZrO2 has 3.45 J/m² by its heat of solution (Radha et al., 2009), and 1.93 by that of adsorbing water (Drazin and Castro, 2015).", "r²SCAN+rVV10's shifts of the outer atoms, against 18 from diffraction on TiO2, Al2O3, MgO and ZnO: 64% off on average (our mark is 40%), and 12 are too large in size; 16 of 18 have the right sign. This missed our marks.", "The crystals' ionisation energies in HSE06, one-shot or self-consistent, against 9 from photoemission on oxides and GaN: 7% off on average (our mark is 10%), and 3 are too large in size; the changes between them are 71% off (mark 50%), and 24 of 27 go the right way. This missed our marks.", "A search with twice the effort, from another seed, found a lower form, by over 0.02 J/m², in 0 of 40 bare films that keep their phase. The largest gain was 0.00 J/m², or 0% of their mean surface energy.", "The records give the forms so found, but a film with no such start may have missed as much.", "In PBEsol, Quantum ESPRESSO's energies for each area differ from VASP's by 1.1% on average, in 82 of our bare films.", "On average over the 319 of our bare ZrO2 films that had both, one-shot HSE06 differs from self-consistent HSE06 by 0.2% in the energy for each area, +0.05 eV (+0.6%) in the ionisation energy and +0.12 eV (+2.4%) in the gap."], "thickness_at_the_crystal's_density_nm": 2.37, "energies": {"about": "The film's energy over that of its crystal, for the area of its two faces, so it's their mean.", "surface_energy_J_per_m2": {"r²SCAN+rVV10": 1.369, "r²SCAN": 1.175, "PBEsol": 1.072, "LDA": 1.205, "one-shot HSE06": 1.048, "spread_as_percent_of_the_main_value": 23}, "the_compound's_usual_phase": "monoclinic (P2₁/c)", "the_film's_energy_over_that_phase's_crystal_meV_per_cation": {"r²SCAN+rVV10": 303.8, "r²SCAN": 288.1, "PBEsol": 268.8, "LDA": 268.5, "one-shot HSE06": 282.5}, "its_own_crystal's_part_of_that_meV_per_cation": {"r²SCAN+rVV10": 60.9, "r²SCAN": 79.8, "PBEsol": 78.7, "LDA": 54.7, "one-shot HSE06": 96.6}}, "r²SCAN+rVV10_stress": {"principal_strains_percent": [-1.49, -2.35], "energy_gained_by_freeing_the_lattice_meV_per_cation": 16.7}, "levels_eV": {"the_top's_vacuum_over_the_bottom's": {"r²SCAN+rVV10": 0.01, "r²SCAN": 0.01, "PBEsol": 0.01, "LDA": 0.01}, "about_the_edges": "Against the vacuum beside each face. The film's own edges are its last filled and first empty levels, wherever in the film they lie. The crystal's edges are those of the bulk, placed by the mean potential at the middle layers' cations, so they leave out surface states and confinement.", "the_film's_own_edges": {"r²SCAN+rVV10": {"top": {"ionisation_energy": 7.32, "electron_affinity": 3.06}, "bottom": {"ionisation_energy": 7.32, "electron_affinity": 3.05}, "gap": 4.26}, "one-shot HSE06": {"top": {"ionisation_energy": 8.07, "electron_affinity": 2.58}, "bottom": {"ionisation_energy": 8.06, "electron_affinity": 2.57}, "gap": 5.49}}, "the_crystal's_edges": {"r²SCAN+rVV10": {"top": {"ionisation_energy": 7.65, "electron_affinity": 3.06}, "bottom": {"ionisation_energy": 7.64, "electron_affinity": 3.05}, "gap": 4.59}, "one-shot HSE06": {"top": {"ionisation_energy": 8.36, "electron_affinity": 2.57}, "bottom": {"ionisation_energy": 8.35, "electron_affinity": 2.56}, "gap": 5.79}}}, "r²SCAN+rVV10_structure": {"about": "Coordinations are Hoppe's effective ones, with their weighted bond lengths. An anion's charge is Bader's, with its hydrogens'. A face's anions are those down to 1.2 Å under its outer layer of cations.", "space_group_within_0.05_A": "P2_1/m", "its_cut_leaves_two_like_faces": true, "the_crystal": {"coordination": 6.7, "bond_A": 2.156, "bader_charge_e": 2.69, "anions": ["8 O on 4 cations at 2.23 Å, -1.34 e"]}, "layers_of_cations_from_the_top": {"coordination": [6.4, 7.1, 6.9, 6.8, 6.8, 6.9, 7.1, 6.4], "bond_A": [2.168, 2.161, 2.155, 2.152, 2.152, 2.156, 2.161, 2.167], "bader_charge_e": [2.68, 2.7, 2.69, 2.69, 2.69, 2.69, 2.69, 2.68]}, "spacings_between_them_A": [2.968, 3.028, 3.038, 3.038, 3.037, 3.028, 2.968], "their_changes_from_the_crystal's_percent": [0.3, 2.4, 2.7, 2.7, 2.7, 2.4, 0.3], "each_face's_anions_and_any_foreign_ones_inside": {"top": ["4 O on 3 cations at 2.21 Å, -1.34 e", "4 O on 4 cations at 2.20 Å, -1.34 e"], "bottom": ["4 O on 3 cations at 2.21 Å, -1.34 e", "4 O on 4 cations at 2.20 Å, -1.34 e"]}, "cell_A": [[7.083, 0.002, 0.0], [3.543, 6.177, 0.0], [0.0, 0.0, 36.9]], "fractional_positions": {"O": "0.9275 0.6467 0.8101; 0.4275 0.6467 0.8101; 0.9479 0.1050 0.8057; 0.4479 0.1050 0.8057; 0.0918 0.3171 0.7681; 0.5918 0.3171 0.7681; 0.1181 0.7652 0.7622; 0.6181 0.7652 0.7622; 0.2602 0.9805 0.7295; 0.7602 0.9805 0.7295; 0.2875 0.4256 0.7234; 0.7875 0.4256 0.7234; 0.4283 0.6442 0.6885; 0.9283 0.6442 0.6885; 0.4565 0.0879 0.6813; 0.9565 0.0879 0.6813; 0.5955 0.3096 0.6480; 0.0955 0.3096 0.6480; 0.6267 0.7472 0.6404; 0.1267 0.7472 0.6404; 0.7647 0.9713 0.6067; 0.2647 0.9713 0.6067; 0.7968 0.4071 0.5989; 0.2968 0.4071 0.5989; 0.9338 0.6330 0.5658; 0.4338 0.6330 0.5658; 0.9664 0.0678 0.5579; 0.4664 0.0678 0.5579; 0.1036 0.2933 0.5245; 0.6036 0.2934 0.5245; 0.1365 0.7276 0.5165; 0.6365 0.7276 0.5165; 0.2731 0.9544 0.4835; 0.7731 0.9544 0.4835; 0.3058 0.3888 0.4755; 0.8058 0.3888 0.4755; 0.4430 0.6143 0.4421; 0.9430 0.6143 0.4421; 0.4757 0.0491 0.4342; 0.9757 0.0491 0.4342; 0.6127 0.2750 0.4011; 0.1127 0.2750 0.4011; 0.6447 0.7110 0.3933; 0.1447 0.7110 0.3933; 0.7827 0.9350 0.3596; 0.2827 0.9350 0.3596; 0.8138 0.3728 0.3521; 0.3138 0.3728 0.3521; 0.9527 0.5946 0.3187; 0.4527 0.5946 0.3187; 0.4809 0.0384 0.3115; 0.9809 0.0384 0.3115; 0.6218 0.2569 0.2766; 0.1218 0.2569 0.2766; 0.6489 0.7022 0.2705; 0.1489 0.7022 0.2705; 0.7910 0.9175 0.2378; 0.2910 0.9174 0.2378; 0.8176 0.3654 0.2320; 0.3176 0.3654 0.2320; 0.9613 0.5775 0.1944; 0.4613 0.5775 0.1944; 0.9814 0.0359 0.1899; 0.4814 0.0359 0.1899", "Zr": "0.2746 0.9517 0.7867; 0.7746 0.9517 0.7867; 0.7704 0.4594 0.7853; 0.2704 0.4594 0.7853; 0.1084 0.7839 0.7059; 0.6084 0.7839 0.7059; 0.6082 0.2844 0.7052; 0.1082 0.2844 0.7052; 0.4469 0.1067 0.6247; 0.9469 0.1067 0.6247; 0.4452 0.6102 0.6223; 0.9452 0.6102 0.6223; 0.7864 0.4276 0.5425; 0.2864 0.4276 0.5425; 0.2838 0.9331 0.5398; 0.7838 0.9331 0.5398; 0.1256 0.7490 0.4601; 0.6256 0.7490 0.4601; 0.6229 0.2545 0.4575; 0.1229 0.2545 0.4575; 0.9641 0.0720 0.3777; 0.4641 0.0720 0.3777; 0.9624 0.5755 0.3754; 0.4624 0.5755 0.3754; 0.8010 0.3983 0.2948; 0.3010 0.3984 0.2948; 0.3008 0.8988 0.2941; 0.8007 0.8988 0.2941; 0.6391 0.2233 0.2148; 0.1391 0.2233 0.2148; 0.1345 0.7312 0.2133; 0.6345 0.7312 0.2133"}}, "run_times": ["a crystal's r²SCAN+rVV10 relaxation in VASP, with steps from PET-MAD, 2 runs (12 atoms): 274 to 305 s each on 16 vCPUs (AMD EPYC).", "a search of the faces with the learned potential PET-MAD, 2 runs (96 atoms): 209 to 334 s each on 16 vCPUs (Intel Xeon).", "a film's r²SCAN+rVV10 relaxation in VASP, with steps from PET-MAD, 5 runs (96 atoms): 1,475 to 2,596 s each on 32 vCPUs (AMD EPYC).", "relaxations with the learned potential PET-MAD (96 atoms): 69 s on 8 vCPUs (AMD EPYC).", "a film's single points in VASP, in r²SCAN+rVV10, r²SCAN, PBEsol and the LDA, with Bader's charges by critic2 (96 atoms): 2,083 s on 32 vCPUs (AMD EPYC).", "a film's one-shot HSE06 single point in VASP, after one in r²SCAN+rVV10 (96 atoms): 2,594 s on 32 vCPUs (AMD EPYC).", "a crystal's single points in VASP, in r²SCAN+rVV10, r²SCAN, PBEsol and the LDA, with Bader's charges by critic2 (12 atoms): 263 s on 8 vCPUs (AMD EPYC).", "a crystal's one-shot HSE06 single point in VASP, after one in r²SCAN+rVV10, 3 runs (12 atoms): 183 to 312 s each on 8 vCPUs (AMD EPYC).", "a crystal's single points in VASP, in r²SCAN+rVV10, r²SCAN, PBEsol and the LDA, with Bader's charges by critic2, 2 runs (12 atoms): 155 to 179 s each on 16 vCPUs (AMD EPYC)."]}